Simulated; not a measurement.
{"formula": "Mn6N", "space_group": "C2/m", "property": "phonon-limited electrical resistivity", "method": {"name": "An attempt at harmonic phonons and their coupling to each spin's electrons by linear response in PBEsol, without spin–orbit coupling, and then at the Boltzmann equation with the spins held as they came out, whose result our own script scales to the converged plasma energies", "program": "dft"}, "notes": ["Magnons and disorder of the spins are left out. They add to the resistivity and mix the two spins' currents, the more so the nearer the ordering temperature is, which isn't calculated here.", "These numbers are for spins that are held in order, which can itself make directions differ. If the real crystal orders only below 300 K, or not at all, then at 300 K its current isn't polarised, and any disordered moments may scatter more than the phonons do.", "It's in PBEsol since we don't run r²SCAN's linear response on magnets.", "The remaining notes are on the crystal's structure and ground state.", "A non-collinear magnetic order, of which none was calculated, may be lower.", "r²SCAN can give a metal moments that are too large, or that the real one lacks, and can choose the wrong order.", "r²SCAN's large moments on Mn made several metals' volumes over 5% too large in our tests."], "caution": "Some of these results are doubtful; see the notes after them.", "structure": {"cell": {"a": 4.735, "b": 8.684, "c": 4.486, "beta": 92.25}, "sites": [["Mn", "4i", 0.3173, 0, 0.7375], ["Mn", "8j", 0.188, 0.1669, 0.2582], ["N", "2a", 0, 0, 0]], "relaxed_in": "r²SCAN", "starting_structure": "a calculated one, made by putting other elements into a structure from the Materials Project or the Crystallography Open Database and relaxing it with the learned potential PET-OMat"}, "values": {"resistivity_300K_microohm_cm": null}, "ground_state": {"method": "r²SCAN", "program": "dft", "energy_above_hull_meV_per_atom": 6, "magnetic_order": "antiferromagnetic"}, "notes_on_the_results": {"notes": ["No value is given. PBEsol loses or turns 69% of its moments, so the response would be of another state than the ground state's. Either state may be the real one.", "PBEsol relaxes it to a rather different crystal. The run's numbers follow all the same. They may be far off.", "The DFT code relaxed the crystal again in PBEsol, starting from the ground state's magnetic order, where its volume is 24.4% smaller, its cell's proportions change by 8% and its atoms move by up to 0.11 Å. The moments within its atoms' spheres are 69% below the ground state's. Linear response gave its harmonic phonons and their coupling to each spin's electrons, on a mesh that stands for a supercell 11 Å wide.", "With the spins held as they came out, the Boltzmann equation gives a perfect crystal 58.1 μΩ cm from phonons at 300 K, as the inverse of its mean conductivity. Its principal values are 51.9, 57.7 and 66.6. The mean free path, weighted by the current, is 2.18 nm. That is so short that a real crystal's resistivity would begin to saturate.", "Carriers, in PBEsol: those of each spin have a plasma energy of 2.29 eV and 0.41 states per eV per atom, with λ = 0.56 and λ_tr = 0.56. λ_tr counts each collision by how much it turns the current.", "The two spins conduct alike along every direction, so the current isn't polarised.", "By Drude's formula, the resistivity is scaled from the plasma energies on the Fermi surface's mesh to the converged ones. On half as many points along each axis of that mesh, it differs by up to 3%. For any spin that carries much of the current, the full mesh's density of states is within 3% of the converged one. The phonons' own mesh wasn't refined. At q = (0, 0.5, 0), q = (0, 0.5, 0.5), q = (0.5, 0.5, 0) and q = (0.5, 0.5, −0.5) in the reciprocal axes of the cell that is given, where a distortion would double the magnetic cell, the phonons are merely interpolated, so an instability there could be missed.", "The remaining notes are on the crystal's structure and ground state.", "The crystal's relaxation began in space group P-31m with 7 atoms in the primitive cell, and didn't keep that symmetry."], "on_the_method": {"known_error": "It leaves out magnons and disorder of the spins, and in our tests it gave 0.24 to 0.79 times the measured resistivities of seven magnets that are ordered at 300 K, and Fe's current a polarisation of 21%, against 77% measured in a film (arXiv:2412.20531). Those runs had passed the checks that this one failed."}}, "run_times": {"this_property": ["PBEsol single point (14 atoms, 48 k-points, spin-polarised): 11 s on 4 vCPUs (AMD EPYC).", "PBEsol single point (14 atoms, 630 k-points, spin-polarised): 16 s on 16 vCPUs (AMD EPYC).", "PBEsol relaxation, 2 runs (14 atoms, spin-polarised): 13 s (280 k-points, 4 steps) and 26 s (224 k-points, 12 steps) on 16 vCPUs (AMD EPYC).", "PBEsol DFPT electron–phonon coupling with its ground state and Boltzmann resistivity (14 atoms, 216 k-points, 8-point q-mesh, 4,096-point fine k- and q-mesh, spin-polarised): 2.6 h on 60 vCPUs (Intel Xeon).", "Together these used 158 vCPU-hours."]}}